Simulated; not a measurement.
{"formula": "RbKSbF5", "space_group": "Cmcm", "property": "band gap under pressure", "method": {"name": "r²SCAN+rVV10, from cells of slightly less and more volume with the shape and atoms relaxed, at 0 K", "program": "dft", "known_error": "In our tests of r²SCAN on nine mostly stiff crystals without moments, the gap's dE/d ln V was on average 1.0 eV from the measured one and its dE/dP 7 meV per GPa, though a soft crystal's error per GPa can be many times that."}, "notes": ["The slopes leave out spin–orbit coupling, which can change them.", "The remaining notes are on the crystal's structure and ground state.", "The gap of a halide in r²SCAN+rVV10 is typically 25 to 35% too narrow, by our tests."], "caution": "Some of these results are doubtful; see the notes after them.", "values": {"gap_slope_with_pressure_meV_per_GPa": -1.0, "gap_slope_with_log_volume_eV": 0.03, "least_direct_gap_slope_with_log_volume_eV": -0.1, "hydrostatic_bulk_modulus_GPa": 27.3}, "structure": {"cell": {"a": 6.235, "b": 13.237, "c": 6.587}, "sites": [["Rb", "4c", 0, 0.2412, 0.25], ["K", "4c", 0, 0.5584, 0.25], ["Sb", "4c", 0, 0.9166, 0.25], ["F", "4c", 0, 0.768, 0.25], ["F", "16h", 0.2387, 0.1131, 0.5355]], "relaxed_in": "r²SCAN+rVV10", "starting_structure": "a calculated one, made by putting other elements into a structure from the Materials Project or the Crystallography Open Database and relaxing it with the learned potential PET-OMat"}, "ground_state": {"method": "r²SCAN+rVV10", "program": "dft", "energy_above_hull_meV_per_atom": 0, "band_gap_eV": 5.25, "band_gap_with_spin_orbit_eV": 5.22, "magnetic_order": "none"}, "notes_on_the_results": {"notes": ["With 2% less and more volume (steps of 0.02 in ln V), and the shape and atoms relaxed, the pressure changes by +0.59 and −0.51 GPa, which is a bulk modulus of 27.3 GPa. Each 1% of volume changes a by 0.22%, b by 0.62% and c by 0.15%.", "The r²SCAN+rVV10 gap changes by 0 meV when squeezed and by +1 meV when stretched, so dE/d ln V is 0.03 eV and dE/dP is −1.0 meV per GPa.", "The least direct gap changes by +2 meV when squeezed and by −2 meV when stretched, so its dE/d ln V is −0.10 eV and its dE/dP is 3.7 meV per GPa.", "A slope of under 1 eV in the volume is within the method's error, so even its sign is unsure.", "The remaining notes are on the crystal's structure and ground state.", "The crystal's strongest bonds, judged by their lengths, formed layers before its relaxation, and now form a three-dimensional network."]}, "run_times": {"this_property": ["r²SCAN+rVV10 relaxation in a fixed cell, 8 runs (16 atoms, 144 k-points): from 10 s (6 steps) to 25 s (4 steps) on 16 vCPUs, summing to 2.1 min.", "r²SCAN+rVV10 single point with band energies, 3 runs (16 atoms, 36 k-points): from 6 s (bands at 38 k-points) to 8 s (bands at 37 k-points) on 16 vCPUs (Intel Xeon), summing to 21 s.", "Together these used 39 vCPU-minutes."]}}